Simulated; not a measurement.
{"formula": "Mg3MnNi8", "space_group": "R3m", "property": "orbital make-up of the electronic states", "method": {"name": "r²SCAN, with Löwdin's projections of the states", "program": "our DFT code", "known_error": "In our tests on 61 crystals, our DFT code and VASP agreed within 0.05 eV on a centre and 1 point on a share nine times in ten, but another choice of orbitals often changes a share by 10 to 60% of itself, and typically moves a centre by 0.1 eV, or by 0.3 for an early metal's d and 0.7 for a metal's p."}, "notes": ["Our DFT code projects the states on free atoms' orbitals, made orthogonal by Löwdin's method, and our own script averages over energy, so counts and shares are approximate.", "A shell's centre is the mean energy of the middle 80% of its filled states, over all its element's atoms, and its marks are the means around their 10% and 90% points. Its count includes its share of the bonds, so a formally empty shell has one too.", "Energies are from the Fermi level, and states are counted down to −12 eV. A shell may have gaps between its marks, so its centre is a mean and needn't be a level. Weight in a distant band can pull a mark far out, and the centre too.", "Densities of states are of both spins, and are converged to about 5%, except beside narrow peaks and in dips. Those at the Fermi level are averaged over about 0.1 eV, so beside a steep edge they take in its tail.", "The rest of the states lies in shells that aren't named, such as most elements' outer s, or in no orbital, as between the atoms. Most metals' empty p shells aren't projected on, so their neighbours' counts and shares take in part of that weight.", "The remaining notes are on the crystal's structure and ground state.", "r²SCAN can give a metal moments that are too large, or that the real one lacks, and can choose the wrong order."], "caution": "The crystal's structure or ground state is in some doubt; see the notes after the results.", "values": {"filled_shells": {"Mn 3d": {"electrons_per_atom": 5.6, "centre_eV": -3.15, "lower_mark_eV": -4.4, "upper_mark_eV": -1.4}, "Ni 3d": {"electrons_per_atom": 8.9, "centre_eV": -2.03, "lower_mark_eV": -3.7, "upper_mark_eV": -0.6}}, "states_at_the_fermi_level_per_eV_per_atom": 0.74, "mean_states_per_eV_per_atom_in_ranges_from_the_fermi_level": {"−1.5 to 0 eV": 1.64, "−0.3 to 0 eV": 0.72, "0 to 0.3 eV": 0.77, "0 to 1.5 eV": 0.54}, "shares_at_the_fermi_level_percent": {"Ni 3d": 76, "Mn 3d": 3, "the rest": 21}, "states_at_the_fermi_level_per_eV_per_atom_of_its_element": {"Mn 3d": 0.31, "Ni 3d": 0.84}}, "structure": {"cell": {"a": 4.749, "c": 23.268}, "sites": [["Mg", "3a", 0, 0, 0], ["Mg", "3a", 0, 0, 0.126], ["Mg", "3a", 0, 0, 0.5025], ["Mn", "3a", 0, 0, 0.6266], ["Ni", "3a", 0, 0, 0.3136], ["Ni", "3a", 0, 0, 0.8136], ["Ni", "9b", 0.1662, 0.8338, 0.8978], ["Ni", "9b", 0.1674, 0.8326, 0.3961]], "relaxed_in": "r²SCAN", "starting_structure": "a calculated one from the Alexandria database"}, "ground_state": {"method": "r²SCAN", "program": "our DFT code", "energy_above_hull_meV_per_atom": 24, "magnetic_order": "ferromagnetic", "kind_of_order_is_decided_in_this_method": false}, "notes_on_the_results": {"notes": ["Within 1.5 eV of the Fermi level the density of states, per eV and atom and averaged over about 0.1 eV, is highest (2.74) at −1.20 eV. Within 1.5 eV of the Fermi level it is lowest (0.38) at +1.15 eV.", "The remaining notes are on the crystal's structure and ground state.", "The magnetic order is undecided, since the lowest states are too close to rank with confidence."]}, "run_times": {"this_property": ["Our DFT code, r²SCAN single point with density of states (12 atoms, 9×9×9 k-mesh, 16×16×16 k-mesh for the density of states, spin-polarised): 3.1 min on 16 vCPUs (AMD EPYC)."]}}